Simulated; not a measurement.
{"formula": "ZrNbAl2", "space_group": "P4/mmm", "property": "Bader charges", "method": {"name": "r²SCAN, with Bader's analysis of the density", "program": "our DFT code", "known_error": "In our tests on over 100 crystals, our DFT code's and VASP's mean charges of an element differed by 0.01 e in the median, and by about 0.3 e at most, in perchlorates, where our DFT code's match a calculation with all the electrons."}, "notes": ["A Bader charge is not an oxidation state: in a salt it's usually smaller, and in an alloy it also counts how the atoms share the space.", "Our own script averages the atoms' charges, and gives any maximum of the density on a bond between two like atoms of a non-metal or metalloid to those atoms.", "Electrons between the atoms, as in an electride, count as an atom's unless the density has a maximum there."], "values": {"mean_charges_e": {"Zr": 0.98, "Nb": -0.12, "Al": -0.43}, "mean_basin_volumes_Å3": {"Zr": 15.7, "Nb": 20.1, "Al": 17.9}}, "structure": {"cell": {"a": 4.144, "c": 4.172}, "sites": [["Zr", "1a", 0, 0, 0], ["Nb", "1c", 0.5, 0.5, 0], ["Al", "2e", 0, 0.5, 0.5]], "relaxed_in": "r²SCAN", "starting_structure": "a calculated one from the Alexandria database"}, "ground_state": {"method": "r²SCAN", "program": "our DFT code", "energy_above_hull_meV_per_atom": 103, "magnetic_order": "none"}, "run_times": {"this_property": ["Our DFT code, r²SCAN single point with Bader charges (4 atoms, 2,816 k-points): 32 s on 4 vCPUs (Intel Xeon)."]}}